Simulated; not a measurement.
{"formula": "NbRuPd2", "space_group": "P4/mmm", "property": "relaxed structure and formation energy", "method": {"name": "r²SCAN", "program": "dft", "known_error": "On alloys and other crystals with few anions or none in our tests, it missed measured formation enthalpies by 0.05 eV per atom and volumes by 1.5% on average. Its competing phases and elements may have used any of our builds. Put on one zero, their energies agreed within 0.13 meV per atom in nine of ten, but about one magnetic run in fifty ended in another state."}, "notes": ["A learned potential took the relaxation's first steps, and DFT finished it. No distortion of lower symmetry was looked for, except any that an order of spins or orbitals brings, so the crystal may be unstable against one.", "The hull is built from a list of measured and predicted phases of these elements, in the same method. Most of those were relaxed by a learned potential and then loosely by DFT, which in a few left the potential's cell as it was.", "In our tests the cohesive energies of 22 transition metals missed by 0.4 eV per atom on average, and a compound carries its elements' errors in proportion.", "The states at the Fermi level are averaged over about 0.1 eV.", "The formation energy is relative to bcc Nb, hcp Ru and fcc Pd (ferromagnetic in r²SCAN, unlike the real metal; the moments lower that metal by about 10 meV per Pd atom).", "Our list of phases has no other structure of this formula, so none was compared."], "values": {"formation_energy_eV_per_atom": -0.296, "energy_above_hull_meV_per_atom": 63, "cohesive_energy_eV_per_atom": 5.53, "band_gap_eV": 0.0, "states_at_fermi_level_per_eV_per_atom": 0.83, "unenhanced_sommerfeld_coefficient_mJ_per_K2_per_mol_of_atoms": 1.95, "density_g_per_cm3": 11.3, "volume_Å3_per_atom": 14.94, "magnetic_order": "none", "dimensions_of_bonding": 3, "is_polar": false, "nearest_neighbours_Å": {"Nb–Ru": 2.71, "Pd–Pd": 2.71}, "neighbours": {"Nb": "4 Ru at 2.71 Å and 8 Pd at 2.79 Å [cuboctahedron]", "Ru": "4 Nb at 2.71 Å and 8 Pd at 2.79 Å [cuboctahedron]", "Pd": "4 Pd at 2.71 Å, 4 Nb at 2.79 Å and 4 Ru at 2.79 Å [cuboctahedron]"}, "shortest_distances_of_other_pairs_Å": {"Nb–Nb": 3.83, "Ru–Ru": 3.83}, "lowest_mixture_of_other_formulas": [{"formula": "NbPd3", "space_group": "Pmmn", "share_of_atoms": 0.667, "formation_energy_eV_per_atom": -0.442, "structure_is_from": "the Materials Project"}, {"formula": "Nb3Ru5", "space_group": "Pbam", "share_of_atoms": 0.222, "formation_energy_eV_per_atom": -0.292, "structure_is_from": "our own calculations"}, {"formula": "Ru", "share_of_atoms": 0.111}], "energy_above_that_mixture_meV_per_atom": 63}, "structure": {"cell": {"a": 3.832, "c": 4.069}, "sites": [["Nb", "1a", 0, 0, 0], ["Ru", "1c", 0.5, 0.5, 0], ["Pd", "2e", 0, 0.5, 0.5]], "relaxed_in": "r²SCAN", "before_relaxation": {"source": "a calculated one from the Alexandria database", "space_group": "P4/mmm", "cell": {"a": 3.871, "c": 4.098}, "sites": [["Nb", "1a", 0, 0, 0], ["Ru", "1c", 0.5, 0.5, 0], ["Pd", "2e", 0, 0.5, 0.5]]}}, "notes_on_the_results": {"notes": ["No lower state came from starting with parallel or opposed spins."]}, "run_times": {"relaxation_and_ground_state": ["The learned potential PET-MAD, first guess at the structure, which DFT may not use (4 atoms): 9 s on 4 vCPUs (AMD EPYC).", "r²SCAN single point, 11 runs: from 5 s (4 atoms, 588 k-points, light settings) to 23 s (8 atoms, 384 k-points, spin-polarised, light settings) on 4 vCPUs (AMD EPYC), summing to 1.8 min.", "r²SCAN relaxation (4 atoms, 588 k-points, 5 steps): 12 s on 4 vCPUs (AMD EPYC).", "r²SCAN relaxation (4 atoms, 3,528 k-points, 5 steps): 13 s on 16 vCPUs (AMD EPYC).", "r²SCAN single point with band energies (4 atoms, 700 k-points, bands at 307 k-points): 10 s on 4 vCPUs (AMD EPYC).", "Together these used 13 vCPU-minutes."]}}